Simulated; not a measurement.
{"formula": "LiLuCu2As2", "space_group": "P-3m1", "property": "band gap", "method": {"name": "HSE06, without phonons or spin–orbit coupling", "program": "dft", "known_error": "In our tests HSE06 closed several narrow gaps, of up to 0.3 eV, and an optical one of 0.75 eV. A zero can also be false where the real crystal has a lower symmetry."}, "structure": {"cell": {"a": 4.077, "c": 6.641}, "sites": [["Li", "1a", 0, 0, 0], ["Lu", "1b", 0, 0, 0.5], ["Cu", "2d", "1/3", "2/3", 0.1709], ["As", "2d", "1/3", "2/3", 0.7533]], "relaxed_in": "r²SCAN", "starting_structure": "a calculated one, made by putting other elements into a structure from the Materials Project or the Crystallography Open Database and relaxing it with the learned potential PET-OMat"}, "values": {"band_gap_eV": 0.0}, "ground_state": {"method": "r²SCAN", "program": "dft", "energy_above_hull_meV_per_atom": 28, "band_gap_eV": 0.0, "magnetic_order": "none"}, "notes_on_the_results": {"notes": ["The valence and conduction bands overlap, by at least 0.28 eV."]}, "run_times": {"this_property": ["HSE06 single point with band energies (6 atoms, 196 k-points, bands at 3 k-points): 31 s on 16 vCPUs (Intel Xeon)."]}}